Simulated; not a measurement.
{"formula": "Sc5TiAl4", "space_group": "P4/mmm", "property": "orbital make-up of the electronic states", "method": {"name": "r²SCAN, with Löwdin's projections of the states", "program": "our DFT code", "known_error": "In our tests on 61 crystals, our DFT code and VASP agreed within 0.05 eV on a centre and 1 point on a share nine times in ten, but another choice of orbitals often changes a share by 10 to 60% of itself, and typically moves a centre by 0.1 eV, or by 0.3 for an early metal's d and 0.7 for a metal's p."}, "notes": ["Our DFT code projects the states on free atoms' orbitals, made orthogonal by Löwdin's method, and our own script averages over energy, so counts and shares are approximate.", "A shell's centre is the mean energy of the middle 80% of its filled states, over all its element's atoms, and its marks are the means around their 10% and 90% points. Its count includes its share of the bonds, so a formally empty shell has one too.", "Energies are from the Fermi level, and states are counted down to −17 eV. A shell may have gaps between its marks, so its centre is a mean and needn't be a level. Weight in a distant band can pull a mark far out, and the centre too.", "Densities of states are of both spins, and are converged to about 5%, except beside narrow peaks and in dips. Those at the Fermi level are averaged over about 0.1 eV, so beside a steep edge they take in its tail.", "The rest of the states lies in shells that aren't named, such as most elements' outer s, or in no orbital, as between the atoms. Most metals' empty p shells aren't projected on, so their neighbours' counts and shares take in part of that weight.", "The d shell of Sc is wide enough to take in part of the neighbours' states, so its weight in the filled states and at the Fermi level can be too high."], "caution": "The crystal's structure or ground state is in some doubt; see the notes after the results.", "structure": {"cell": {"a": 3.36, "c": 17.388}, "sites": [["Sc", "1a", 0, 0, 0], ["Sc", "2g", 0, 0, 0.1953], ["Sc", "2g", 0, 0, 0.3929], ["Ti", "1d", 0.5, 0.5, 0.5], ["Al", "2h", 0.5, 0.5, 0.0975], ["Al", "2h", 0.5, 0.5, 0.2948]], "relaxed_in": "r²SCAN", "starting_structure": "a calculated one from the Alexandria database"}, "values": {"filled_shells": {"Sc 3d": {"electrons_per_atom": 2.0, "centre_eV": -1.59, "lower_mark_eV": -4.4, "upper_mark_eV": -0.3}, "Ti 3d": {"electrons_per_atom": 2.9, "centre_eV": -0.87, "lower_mark_eV": -1.9, "upper_mark_eV": -0.3}, "Al 3p": {"electrons_per_atom": 2.4, "centre_eV": -2.54, "lower_mark_eV": -5.6, "upper_mark_eV": -0.8}}, "states_at_the_fermi_level_per_eV_per_atom": 0.48, "mean_states_per_eV_per_atom_in_ranges_from_the_fermi_level": {"−1.5 to 0 eV": 0.75, "−0.3 to 0 eV": 0.54, "0 to 0.3 eV": 0.58, "0 to 1.5 eV": 1.0}, "shares_at_the_fermi_level_percent": {"Sc 3d": 63, "Al 3p": 13, "Ti 3d": 12, "the rest": 11}, "states_at_the_fermi_level_per_eV_per_atom_of_its_element": {"Sc 3d": 0.61, "Ti 3d": 0.59, "Al 3p": 0.16}}, "ground_state": {"method": "r²SCAN", "program": "our DFT code", "energy_above_hull_meV_per_atom": 40, "magnetic_order": "antiferromagnetic"}, "notes_on_the_results": {"notes": ["Within 1.5 eV of the Fermi level the density of states, per eV and atom and averaged over about 0.1 eV, is highest (1.48) at +1.45 eV. Within 1.5 eV of the Fermi level it is lowest (0.48) at the Fermi level.", "The remaining notes are on the crystal's structure and ground state.", "Only some starts reach its moments, and DFT often gives such a metal moments that the real one lacks, so this one's may not be real."]}, "run_times": {"this_property": ["Our DFT code, r²SCAN single point with density of states (20 atoms, 192 k-points, 784-point k-mesh for the density of states, spin-polarised): 66 s on 16 vCPUs (AMD EPYC)."]}}